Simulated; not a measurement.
{"formula": "BaPtAuZn2", "space_group": "I4mm", "property": "Mössbauer parameters", "of": {"nucleus": "197Au"}, "method": {"name": "r²SCAN", "program": "dft", "known_error": "Those of linear gold(I) were 11 to 38% too small, and those of square-planar gold(III) up to 1.9 mm/s off, most of all where the measured one is near zero."}, "notes": ["Spin–orbit coupling is left out, which can move the gradients at and beside Pt and Au. In our tests it moved some heavy elements' by next to nothing, and Bi's in Bi₂Se₃ by over half.", "The line was fitted to shifts from −1.47 to +2.45 mm/s, so one outside that range may be further off."], "values": {"sites": {"Au": {"isomer_shift_mm_per_s": null, "quadrupole_splitting_mm_per_s": -2.01, "Vzz_1e21_V_per_m2": -18.9, "asymmetry": 0, "Vzz_axis": "along c (towards a neighbouring Pt)"}}}, "structure": {"cell": {"a": 4.456, "c": 11.04}, "sites": [["Ba", "2a", 0, 0, 0], ["Pt", "2a", 0, 0, 0.3692], ["Au", "2a", 0, 0, 0.6236], ["Zn", "4b", 0, 0.5, 0.257]], "relaxed_in": "r²SCAN", "starting_structure": "a calculated one from the Open Quantum Materials Database"}, "ground_state": {"method": "r²SCAN", "program": "dft", "energy_above_hull_meV_per_atom": 33, "magnetic_order": "none"}, "notes_on_the_results": {"notes": ["The parameters are for atoms at rest. Velocities are for the γ ray of 77.3 keV. The splitting has the sign of eQVzz, for the ground level's tabulated quadrupole moment Q of +547 mb (Stone, IAEA, INDC(NDS)-0833, 2021).", "At Au the isomer shift comes out as +5.57 mm/s.", "By Löwdin's projections in the DFT code, Au's d orbitals hold 9.75 electrons, and dxy + dx²−y² − (dxz + dyz)/2 − dz² is 0.00, with z along the axis of Vzz. These counts move charge from anions to cations, so they compare only between sites with like neighbours, and to about 0.03 electron. A positive imbalance makes Vzz more positive, but uneven p orbitals, which aren't counted, often outweigh it.", "The isomer shift is against a source in Pt, from the density at the nucleus by a straight line that is fitted to the measured shifts of 12 sites. It misses those by nearly a fifth of their range, so the shift isn't given as a value."]}, "run_times": {"this_property": ["r²SCAN single point with electric field gradients (5 atoms, 3,888 k-points): 36 s on 4 vCPUs (Intel Xeon).", "r²SCAN single point with electric field gradients on a coarser k-mesh as a check (5 atoms, 1,600 k-points): 37 s on 4 vCPUs (Intel Xeon).", "r²SCAN single point (5 atoms, 864 k-points): 29 s on 4 vCPUs (AMD EPYC).", "Together these used 6.8 vCPU-minutes."]}}